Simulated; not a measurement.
{"formula": "Pb5Zr3Ti2O15", "space_group": "Cm", "property": "band gap under pressure", "method": {"name": "r²SCAN, from cells of slightly less and more volume with the shape and atoms relaxed, at 0 K", "program": "dft", "known_error": "In our tests of r²SCAN on nine mostly stiff crystals without moments, the gap's dE/d ln V was on average 1.0 eV from the measured one and its dE/dP 7 meV per GPa, though a soft crystal's error per GPa can be many times that."}, "notes": ["The slopes leave out spin–orbit coupling, which can change them.", "The remaining notes are on the crystal's structure and ground state.", "In a wide-gap oxide of Ti, V, Nb, Ta, Mo or W, the gap in r²SCAN is typically 0 to 15% below the measured edge of absorption, by our tests.", "With spin–orbit coupling a gap in r²SCAN is usually too narrow, so it needn't be nearer the real one than the gap without."], "caution": "Some of these results are doubtful; see the notes after them.", "values": {"gap_slope_with_pressure_meV_per_GPa": null, "gap_slope_with_log_volume_eV": null, "least_direct_gap_slope_with_log_volume_eV": 1.86, "hydrostatic_bulk_modulus_GPa": 114}, "structure": {"cell": {"a": 17.286, "b": 5.779, "c": 7.194, "beta": 105.52}, "sites": [["Pb", "2a", 0, 0, 0], ["Pb", "2a", 0.1833, 0, 0.8013], ["Pb", "2a", 0.3999, 0, 0.6043], ["Pb", "2a", 0.5895, 0, 0.4035], ["Pb", "2a", 0.7812, 0, 0.1879], ["Zr", "2a", 0.3885, 0, 0.0543], ["Zr", "2a", 0.7892, 0, 0.6551], ["Zr", "2a", 0.9903, 0, 0.454], ["Ti", "2a", 0.1926, 0, 0.2646], ["Ti", "2a", 0.5919, 0, 0.8634], ["O", "2a", 0.0918, 0, 0.3165], ["O", "2a", 0.2809, 0, 0.1229], ["O", "2a", 0.4908, 0, 0.9157], ["O", "2a", 0.6837, 0, 0.729], ["O", "2a", 0.8813, 0, 0.5072], ["O", "4b", 0.0426, 0.2635, 0.6335], ["O", "4b", 0.1386, 0.2482, 0.021], ["O", "4b", 0.236, 0.2525, 0.4132], ["O", "4b", 0.3436, 0.2383, 0.8215], ["O", "4b", 0.4469, 0.2581, 0.2245]], "relaxed_in": "r²SCAN", "starting_structure": "a calculated one from the Materials Project"}, "ground_state": {"method": "r²SCAN", "program": "dft", "energy_above_hull_meV_per_atom": 33, "band_gap_eV": 3.14, "band_gap_with_spin_orbit_eV": 2.96, "magnetic_order": "none"}, "notes_on_the_results": {"notes": ["With 2% less and more volume (steps of 0.02 in ln V), and the shape and atoms relaxed, the pressure changes by +2.50 and −2.05 GPa, which is a bulk modulus of 114 GPa. Each 1% of volume changes a by 0.07%, b by 0.36% and c by 0.46%, and the angles too.", "The r²SCAN gap changes by −87 meV when squeezed and by +36 meV when stretched. Those make no single slope, as the bottom of the conduction bands moves to another k-point when squeezed. The squeezed side alone gives a dE/d ln V of 4.37 eV and the stretched side 1.81, and neither counts as a result.", "The least direct gap changes by −38 meV when squeezed and by +36 meV when stretched, so its dE/d ln V is 1.86 eV and its dE/dP is −16.4 meV per GPa.", "Its elastic constants didn't settle whether the structure is mechanically stable, and these results are for it with its symmetry kept."]}, "run_times": {"this_property": ["r²SCAN relaxation in a fixed cell, 9 runs (25 atoms, 120 k-points): from 33 s (3 steps) to 70 s (6 steps) on 16 vCPUs (AMD EPYC), summing to 8.7 min.", "r²SCAN single point with band energies, 3 runs (25 atoms, 36 k-points): from 9 s (bands at 48 k-points) to 20 s (bands at 49 k-points) on 16 vCPUs (AMD EPYC), summing to 47 s.", "Together these used 2.5 vCPU-hours."]}}